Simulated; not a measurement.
{"formula": "C10H14B2CdCl4N2O4", "space_group": "P-1", "property": "refractive index and optical absorption", "method": {"name": "r²SCAN+rVV10 by independent particles, moved to HSE06's gap, without excitons, local fields, phonons or spin–orbit coupling", "program": "dft", "known_error": "In our tests on 54 crystals with direct gaps over 1.2 eV, it missed the refractive index measured below the gap by 3% on average, while Abbe numbers were about a quarter too high, and absorption near the edge was often only half the measured."}, "notes": ["Local fields would lower the index and the absorption most for light polarised perpendicular to its chains.", "Coordinates of k are in the reciprocal axes of the conventional cell.", "The remaining notes are on the crystal's structure and ground state.", "The gap in r²SCAN+rVV10 is typically 20 to 30% too narrow, by our tests."], "values": {"refractive_index_at_long_wavelengths": 1.76, "electronic_permittivity": 3.09, "refractive_index_at_589_nm": 1.8, "refractive_index_at_589_nm_by_polarisation": {"at 18° from a": 1.62, "at 26° from c": 1.86, "at 32° from b": 1.89}, "birefringence_at_long_wavelengths": 0.24, "birefringence_at_589_nm": 0.266, "abbe_number": 28, "onset_of_direct_absorption_at_1_per_μm_eV": 4.21, "onset_above_band_gap_eV": 0.09, "onset_of_direct_absorption_at_10_per_μm_eV": 4.58, "direct_absorption_at_589_nm_per_μm": 0, "efficiency_of_an_ideal_solar_cell_0.5_μm_thick_by_direct_absorption_percent": 0.0}, "structure": {"cell": {"a": 6.87, "b": 9.03, "c": 14.359, "alpha": 95.25, "beta": 103.66, "gamma": 108.29}, "sites": [["N", "2i", 0.1595, 0.4791, 0.2226], ["N", "2i", 0.2757, 0.4138, 0.8654], ["H", "2i", 0.1098, 0.2394, 0.1956], ["H", "2i", 0.1175, 0.2147, 0.3695], ["H", "2i", 0.1625, 0.4913, 0.1518], ["H", "2i", 0.1737, 0.4562, 0.4855], ["H", "2i", 0.2186, 0.7186, 0.2506], ["H", "2i", 0.2166, 0.1749, 0.8343], ["H", "2i", 0.2559, 0.0732, 0.5053], ["H", "2i", 0.2461, 0.921, 0.3627], ["H", "2i", 0.2505, 0.3997, 0.9322], ["H", "2i", 0.2785, 0.8399, 0.5935], ["H", "2i", 0.2815, -0.0036, 0.735], ["H", "2i", 0.3458, 0.6551, 0.8986], ["H", "2i", 0.369, 0.4596, 0.6188], ["H", "2i", 0.4133, 0.6974, 0.7365], ["Cd", "2i", 0.2462, 0.9354, 0.0534], ["B", "2i", 0.245, 0.7637, 0.4561], ["B", "2i", 0.2653, 0.1468, 0.64], ["C", "2i", 0.1326, 0.3382, 0.2505], ["C", "2i", 0.1392, 0.3279, 0.3465], ["C", "2i", 0.1726, 0.4637, 0.4106], ["C", "2i", 0.1962, 0.613, 0.2835], ["C", "2i", 0.204, 0.611, 0.3807], ["C", "2i", 0.2565, 0.2838, 0.8055], ["C", "2i", 0.2863, 0.2949, 0.7138], ["C", "2i", 0.3319, 0.5597, 0.8434], ["C", "2i", 0.3407, 0.4462, 0.6891], ["C", "2i", 0.3657, 0.5793, 0.7537], ["O", "2i", 0.2556, 0.9076, 0.4309], ["O", "2i", 0.2568, 0.0035, 0.6659], ["O", "2i", 0.2598, 0.1671, 0.5471], ["O", "2i", 0.2644, 0.7448, 0.5499], ["Cl", "2i", 0.1732, 0.2027, 0.0272], ["Cl", "2i", 0.2261, 0.9929, 0.2317], ["Cl", "2i", 0.2633, 0.6557, 0.0589], ["Cl", "2i", 0.3317, 0.9323, 0.8789]], "relaxed_in": "r²SCAN+rVV10", "starting_structure": "a measured one from the Crystallography Open Database"}, "ground_state": {"method": "r²SCAN+rVV10", "program": "dft", "energy_above_hull_meV_per_atom": 184, "magnetic_order": "none"}, "notes_on_the_results": {"notes": ["Every transition is moved up by 0.94 eV, which makes the least direct gap 4.12 eV, as in HSE06. That is also its band gap.", "The transition across r²SCAN+rVV10's least direct gap, at a point near k = (0.1, 0.26, −0.44), is weak: its Kane energy 2|p|²/m is 0.01 eV, as a mean over polarisations. The first transition at that point whose mean Kane energy is 1 eV or more lies 1.41 eV higher.", "Some polarisation reaches 1 per μm at 4.15 eV, and at 4.26 eV all of them do, a spread of 0.10 eV. The first polarisation lies at 53° from a and the last at 10° from c, 75° apart.", "Up to 11 eV, the mean ε₂, smoothed by 0.1 eV, has peaks of 0.97 at 4.7 eV, 2.7 at 5.9 eV, 3.1 at 6.7 eV and 2.3 at 9.5 eV.", "The onsets share the error of HSE06's gap. In our tests on crystals other than halides to which it gave 4 to 6 eV, HSE06 missed 14 measured band gaps by 0.4 eV on average, nearly always too narrow, and 28 edges of absorption by as much, either way."]}, "run_times": {"this_property": ["HSE06 single point with band energies (74 atoms, 8 k-points, bands at 6 k-points): 87 s on 32 vCPUs (Intel Xeon).", "r²SCAN+rVV10 single point with independent-particle optics (74 atoms, 24 k-points, 12-point k-mesh for the optics, 330 bands, k·p interpolation between the k-points): 76 s on 16 vCPUs (Intel Xeon).", "r²SCAN+rVV10 single point with independent-particle optics (74 atoms, 24 k-points, 1 k-point for the optics, 106 empty bands): 35 s on 16 vCPUs (AMD EPYC).", "Together these used 76 vCPU-minutes."]}}